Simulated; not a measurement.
{"material": "amorphous SiO₂/largely crystalline HfO₂ with an oxide layer of 50% Ga and 50% In, at 10.9×10¹⁴ cations/cm²", "family": "thinner and thicker dipole layers between amorphous silica and largely crystalline hafnia", "design": {"dopant": "In", "codopant": "Ga", "share": 50, "cations": 12}, "added_cations_1e14_per_cm2": {"Ga": 5.44, "In": 5.44}, "method": "Learned potentials made this structure. NEP89 quenched the two films, and PET-MAD relaxed them, and then, with every mass set to 25 u, melted the middle of the stack at 5000 K, held it at 3200 K for 4.5 ps, cooled it to 1400 K in 9 ps and then to 100 K, and relaxed it. r²SCAN in our DFT code at 500 eV (PAW, Γ point, dipole correction) then relaxed it for up to 12 steps, towards 0.12 eV/Å. Atoms tagged 0 stayed where the potentials put them, and those tagged 2 moved as one body. The undoped stacks' and crystalline oxides' values were calculated beforehand in our DFT code, with the same PAW files. A threshold shift is the vacuum step of a blank, which is the same stack with a layer of HfO₂, less this stack's. The blank's layer has as many cations as this one. What HSE06 adds to the blank is taken from a blank with eight. No cell was tested for whether bonds still join the silica to the hafnia.", "check_against_measurements": {"summary": "At these doses this method failed its check, on La, Al and Y. With 4 cations their shifts from the blank were 0.165 V off (root mean square), where predicting no shift gives 0.166, and with 12 they were 0.37 V off, against 0.29. From the stack with no layer, which wasn't the check's zero, they were 0.05 and 0.20 V off. At both doses the three came out in the measured order, and differences between them were 0.04 and 0.31 V off, against 0.26 and 0.47 for predicting none. The measured values were interpolated or scaled from other doses. The other elements, and the gap, thickness and energy, are unchecked.", "properties": {}}, "limits": "There is no silicon channel, gate metal or fixed charge, and the layer was put at the interface by hand. The potentials have no explicit long-range electrostatics. PET-MAD's energies favour large dipoles more than r²SCAN's do, so it probably exaggerates differences between layers. The slab's free faces can set its gap. The melt's height is fixed by an assumed volume for each oxide, which the added thickness mostly repeats.", "zero_of_the_shifts": "The blank only adds HfO₂ to HfO₂, which should shift nothing, yet its vacuum step lies 0.41 ± 0.05 V from that of the stack with no layer, for an unknown cause. So the zero of these shifts is unsure by about that much, and those from the blank were mostly more negative than the measured ones. This layer's mean shift is negative from the blank and positive from the stack with no layer, so the calculation doesn't show which way it moves a threshold.", "cells": 126, "threshold_shift_V": {"mean": -0.045, "standard_error": 0.074}, "added_thickness_angstrom": {"mean": 3.326, "standard_error": 0.022}, "slab_gap_r2SCAN_plus_HSE06_opening_eV": {"mean": 3.867, "standard_error": 0.047}, "energy_per_cation_from_crystalline_oxide_eV": {"mean": 0.282, "standard_error": 0.02}, "single_cells_shifts_V": [0.68, 1.82, 0.74, 1.29, -0.92, 0.32, 0.17, -0.19, -0.52, 0.66, -0.09, 0.74, 1.1, 1.98, -0.19, 0.08, -0.23, -0.32, -0.49, -0.42, -0.14, -1.43, 1.68, 0.41, -1.79, 0.16, -0.93, 1.09, -1.44, 0.25, -0.01, -0.44, -0.35, -0.38, 0.01, -0.84, -0.71, -1.05, -0.87, 0.2, -1.5, 1.23, -0.57, 0.62, -0.37, 0.76, 0.89, 0.29, 0.55, -0.3, 0.44, -0.08, 0.18, -0.79, -0.69, 0.23, 0.89, -0.14, 0.28, 0.49, 0.73, -0.04, 0.05, -0.67, -0.18, -0.67, -0.33, 0.14, 0.29, -0.39, -0.77, 0.42, -0.86, 0.13, 0.48, -2.35, -1.0, 1.06, 0.77, 2.12, 1.22, 1.51, -1.03, 0.37, 1.37, -1.59, 0.66, -1.26, -0.58, 0.53, 0.15, -1.54, -0.73, -0.62, -0.59, 0.14, 0.58, -0.35, -0.1, 0.81, -0.55, 0.01, -0.74, -0.71, -0.08, -0.05, -1.87, -0.78, -0.07, -0.51, -0.74, -0.08, 0.24, -0.04, 1.43, -0.84, -0.9, -0.81, 0.65, 0.65, 0.04, 0.37, 0.27, -0.66, -0.8, 0.93], "report": "Means over 126 cells, each ± its standard error. Learned potentials melted, quenched and relaxed them, and r²SCAN relaxed their middles further.\nLeft out: 1 because the gap was under 0.2 eV; 1 because an atom of the melt reached an outer face.\nThreshold shift from the blank: −0.05 ± 0.07 V. Single cells scatter by 0.83 V, with quartiles of −0.67, −0.06 and +0.49 V.\nThat is a dipole of −0.01 ± 0.02 D for each added cation, counted positive where the hafnia's side is positive.\nFrom the stack with no layer, the shift would be +0.36 ± 0.07 V. At this dose that zero came nearer the measurements, on the three elements that were compared. The two zeros give opposite signs here.\nFormal ionic charges on the same atoms, with no electronic screening, would give −0.82 ± 0.29 V from the blank.\nIn 4 of the cells, HSE06 at fixed atoms moves the shift by +0.00 ± 0.01 V. That isn't included.\nNo measured shift was compared for Ga.\nNo measured shift was compared for In.\nGa: effective coordination number 4.1, with Ga–O bonds of 1.87 Å. Of its oxygens, 33% also bind Si and 50% Hf. Its depths have a standard deviation of 2.1 Å.\nIn: effective coordination number 4.7, with In–O bonds of 2.13 Å. Of its oxygens, 35% also bind Si and 51% Hf. Its depths have a standard deviation of 2.2 Å.\nAgainst the stack with no layer, Si–O–Si bridges change by −2.7 ± 0.2 a cell, and oxygens on just one Si by +5.5 ± 0.4. Against the blank, whose HfO₂ itself opens about two bridges, they change by −0.3 ± 0.2 and +0.8 ± 0.4.\nThickness added to the stack with no layer: +3.33 ± 0.02 Å. The melt was held 3.40 Å taller, by an assumed 31.2 Å³ for each added cation with its oxygen, so this thickness mostly repeats an input.\nGap of the whole slab: 3.87 ± 0.05 eV, against 5.10 in the blank. It is r²SCAN's mean of 2.76 eV, plus the 1.11 eV that HSE06 adds in 4 of the cells.\nIn r²SCAN the highest filled state lies 95% on O, with 26% in the two unmelted outer layers. In r²SCAN the lowest empty state lies 55% on O, 30% on In, 8% on Ga, with 2% in the two unmelted outer layers. A state's shares are as our DFT code divides it among the atoms, and another division would give other shares.\nEnergy to take in a cation from Ga₂O₃ (space group 12, relaxed in r²SCAN in VASP) and In₂O₃ (space group 206, relaxed in r²SCAN in VASP): +0.28 ± 0.02 eV. It includes what the fast quench leaves in the glass.\nThe blank's layer has as many cations as this one. What HSE06 adds to the blank is taken from a blank with eight. No cell was tested for whether bonds still join the silica to the hafnia.\nr²SCAN's root mean square force on the melted atoms was 0.17 eV/Å before it relaxed them. The largest force left in a cell has a median of 0.10 eV/Å, and is at most 2.16.", "run_times": ["melt and quench of 2 cells with the learned potential PET-MAD, 64 runs (174 atoms): 2,272 to 5,808 s each on 4 vCPUs (AMD EPYC, Intel Xeon).", "r²SCAN relaxation in our DFT code, 127 runs (174 atoms): 98 to 1,355 s each on 16 vCPUs (AMD EPYC, Intel Xeon).", "HSE06 single point in our DFT code, 4 runs (174 atoms): 565 to 763 s each on 16 vCPUs (AMD EPYC)."]}